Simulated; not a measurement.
{"formula": "Ba2AlBiAs", "space_group": "P2_1/m", "property": "orbital make-up of the electronic states", "method": {"name": "r²SCAN+rVV10, with Löwdin's projections of the states", "program": "our DFT code", "known_error": "In our tests on 61 crystals, our DFT code and VASP agreed within 0.05 eV on a centre and 1 point on a share nine times in ten, but another choice of orbitals often changes a share by 10 to 60% of itself, and typically moves a centre by 0.1 eV, or by 0.3 for an early metal's d and 0.7 for a metal's p."}, "notes": ["Our DFT code projects the states on free atoms' orbitals, made orthogonal by Löwdin's method, and our own script averages over energy, so counts and shares are approximate.", "A shell's centre is the mean energy of the middle 80% of its filled states, over all its element's atoms, and its marks are the means around their 10% and 90% points. Its count includes its share of the bonds, so a formally empty shell has one too.", "Energies are from the Fermi level, and states are counted down to −17 eV. A shell may have gaps between its marks, so its centre is a mean and needn't be a level. Weight in a distant band can pull a mark far out, and the centre too.", "Densities of states are of both spins, and are converged to about 5%, except beside narrow peaks and in dips. Those at the Fermi level are averaged over about 0.1 eV, so beside a steep edge they take in its tail.", "The rest of the states lies in shells that aren't named, such as most elements' outer s, or in no orbital, as between the atoms. Most metals' empty p shells aren't projected on, so their neighbours' counts and shares take in part of that weight.", "The empty d shell of Ba is projected on for the shares, and not for the counts.", "The d shell of Ba is wide enough to take in part of the neighbours' states, so its weight at the Fermi level can be too high.", "These states are calculated without spin–orbit coupling, which would split Ba 5p and Bi 6p."], "structure": {"cell": {"a": 7.767, "b": 4.693, "c": 10.407, "beta": 107.27}, "sites": [["Ba", "2e", 0.2114, 0.25, 0.3976], ["Ba", "2e", 0.2458, 0.25, 0.9803], ["Al", "2e", 0.5169, 0.25, 0.739], ["Bi", "2e", 0.6857, 0.25, 0.2988], ["As", "2e", 0.8339, 0.25, 0.8256]], "relaxed_in": "r²SCAN+rVV10", "starting_structure": "a calculated one from the Alexandria database"}, "values": {"filled_shells": {"Ba 5p": {"electrons_per_atom": 6.0, "centre_eV": -14.13, "lower_mark_eV": -14.4, "upper_mark_eV": -13.6}, "Al 3p": {"electrons_per_atom": 2.4, "centre_eV": null, "lower_mark_eV": null, "upper_mark_eV": -0.3}, "Bi 6s": {"electrons_per_atom": 1.7, "centre_eV": -11.26, "lower_mark_eV": -11.5, "upper_mark_eV": -8.3}, "Bi 6p": {"electrons_per_atom": 4.1, "centre_eV": -2.59, "lower_mark_eV": -4.9, "upper_mark_eV": -1.6}, "As 4s": {"electrons_per_atom": 1.7, "centre_eV": -10.57, "lower_mark_eV": -12.2, "upper_mark_eV": -7.8}, "As 4p": {"electrons_per_atom": 4.6, "centre_eV": -2.36, "lower_mark_eV": -4.7, "upper_mark_eV": -1.6}}, "states_at_the_fermi_level_per_eV_per_atom": 0.39, "mean_states_per_eV_per_atom_in_ranges_from_the_fermi_level": {"−1.5 to 0 eV": 0.17, "−0.3 to 0 eV": 0.46, "0 to 0.3 eV": 0.43, "0 to 1.5 eV": 0.49}, "shares_at_the_fermi_level_percent": {"Ba 5d": 45, "Al 3p": 25, "Bi 6p": 10, "As 4p": 6, "Bi 6s": 3, "the rest": 11}, "states_at_the_fermi_level_per_eV_per_atom_of_its_element": {"Ba 5d": 0.43, "Al 3p": 0.48, "Bi 6s": 0.059, "Bi 6p": 0.19, "As 4s": 0.005, "As 4p": 0.12}}, "ground_state": {"method": "r²SCAN+rVV10", "program": "our DFT code", "energy_above_hull_meV_per_atom": 108, "magnetic_order": "none"}, "notes_on_the_results": {"notes": ["Part of Al 3p lies far down, among the s bands, which pull its lower mark down to −11.5 eV, and can pull its centre too, which comes out at −3.62 eV, so neither is given as a value.", "Within 1.5 eV of the Fermi level the density of states, per eV and atom and averaged over about 0.1 eV, is highest (0.75) at the lower end of that range. Unaveraged, it is under 0.002, as in a gap or a very light band, from about −1.14 to −0.49 eV."]}, "run_times": {"this_property": ["Our DFT code, r²SCAN+rVV10 single point with density of states, 2 runs (10 atoms, 160 k-points, 882-point k-mesh for the density of states): 59 to 92 s each on 16 vCPUs.", "Of these, the runs added for the analysis of the shells (methods run: r²SCAN+rVV10) used 25 vCPU-minutes.", "Of these, the runs added for the analysis of the Fermi level (methods run: r²SCAN+rVV10) used 16 vCPU-minutes.", "A calculation may also rest on runs that weren't added for it."]}}